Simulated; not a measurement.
{"material": "Si₀.₂₅Ge₀.₇₅/Si on Si₀.₂₅Ge₀.₇₅(001)", "family": "junctions of silicon, germanium and tin", "design": {"substrate": "Si0.25Ge0.75", "face": "001", "first": "Si0.25Ge0.75", "second": "Si"}, "junction": "Si₀.₂₅Ge₀.₇₅/Si on Si₀.₂₅Ge₀.₇₅(001)", "substrate": "Si0.25Ge0.75", "face": "001", "method": "VASP. Each layer is strained to the substrate's lattice and relaxed in r²SCAN+rVV10. Its band edges are HSE06's, plus the shift that spin–orbit coupling gives the valence edge in r²SCAN. A superlattice of the two, relaxed in r²SCAN, lines them up. An alloy's conduction edge is the centre of its lowest unfolded valley. Its valence edge comes from the centre of its cell's three top levels, split again by the standard three-band formula, with its parents' calculated splitting under this strain and the cell's own strength of spin–orbit coupling.", "check_against_measurements": {"summary": "Against 19 measured junctions on (001), the barrier for holes missed by 0.10 eV on average, which passed narrowly. Most were measured by only one laboratory each, 17 have pure silicon as one side, and only three differ in tin, by up to 10%. The four barriers for electrons all join silicon to alloys with at most 35% germanium, so those in germanium-rich or tin alloys are unchecked, as are junctions of germanium with its tin alloys, the (110) face and the gaps.", "properties": {"barrier for holes": {"bar": "met", "least_change_taken_as_resolved": "0.2 eV"}, "barrier for electrons": {"bar": "missed, with only four measured junctions against the six needed, though those were 0.05 eV off on average", "least_change_taken_as_resolved": "0.2 eV"}}}, "limits": "The atoms are at rest and the interfaces abrupt. Each layer is taken as coherent and uniform, whether or not it could be grown so. This method's gaps are mostly too small, by up to about 0.3 eV in cubic III–V compounds, 0.5 in cubic II–VI ones and 0.9 in ZnO, so it can close a narrow gap that is really open. Against the centre of the top levels in cells of 256 atoms, in r²SCAN without spin–orbit coupling, an alloy's valence edge was mostly within 0.04 eV, but up to 0.12 too low in alloys of very unlike anions, whose highest, partly localised level lay up to 0.18 above it. The small cell also mixes the valleys, so the conduction edge can lie 0.3 eV above the cell's lowest level, and is then uncertain by about 0.1.", "definition": "A barrier is the step in energy that a carrier meets in passing from the first layer into the second, as the mean of the superlattice's two interfaces. For electrons it is the second layer's conduction edge less the first's, and for holes the first layer's valence edge less the second's.", "barriers_eV": {"HSE06": {"electrons": -0.693, "holes": 0.318}, "HSE06 with spin–orbit coupling": {"electrons": -0.693, "holes": 0.395}}, "alignment_as_calculated": "of type II, with electrons in the second layer and holes in the first, whose edges lie 0.23 eV apart", "first_layer": {"material": "Si0.25Ge0.75", "cell": "one special quasirandom structure of 32 atoms", "unstrained_a_by_Vegards_law_A": 5.596, "mean_strain_in_plane_percent": 0.0, "strain_along_growth_axis_percent": -0.19, "mean_tensile_stress_in_plane_GPa": 0.2, "mean_bond_lengths_A": {"Ge–Ge": 2.441, "Si–Ge": 2.403, "Si–Si": 2.367}, "band_gap_eV": {"HSE06": 1.003, "HSE06 with spin–orbit coupling": 0.925}, "HSE06_valleys_above_conduction_edge_eV": {"Δ": [0.05, 0.04, 0.0], "X": [0.18, 0.15, 0.09], "L": [0.11, 0.12, 0.1, 0.13], "Γ": [0.69]}, "splitting_of_top_two_valence_bands_from_its_parents_under_this_strain_eV": 0.0, "small_cells_own_highest_level_above_the_valence_edge_eV": 0.003, "structure_before_relaxing": {"cell_A": [[7.914, 0.0, 0.0], [0.0, 7.914, 0.0], [0.0, 0.0, 11.192]], "symbols": ["Ge", "Ge", "Ge", "Ge", "Si", "Ge", "Ge", "Ge", "Ge", "Ge", "Ge", "Ge", "Si", "Si", "Ge", "Ge", "Ge", "Ge", "Ge", "Si", "Ge", "Ge", "Ge", "Ge", "Ge", "Ge", "Si", "Ge", "Si", "Ge", "Si", "Si"], "positions_A": [[0.0, 0.0, 0.7], [1.978, 0.0, 2.098], [1.978, 1.978, 3.498], [0.0, 1.978, 4.896], [0.0, 0.0, 6.296], [1.978, 0.0, 7.694], [1.978, 1.978, 9.094], [0.0, 1.978, 10.492], [0.0, 3.957, 0.7], [1.978, 3.957, 2.098], [1.978, 5.935, 3.498], [0.0, 5.935, 4.896], [0.0, 3.957, 6.296], [1.978, 3.957, 7.694], [1.978, 5.935, 9.094], [0.0, 5.935, 10.492], [3.957, 0.0, 0.7], [5.935, 0.0, 2.098], [5.935, 1.978, 3.498], [3.957, 1.978, 4.896], [3.957, 0.0, 6.296], [5.935, 0.0, 7.694], [5.935, 1.978, 9.094], [3.957, 1.978, 10.492], [3.957, 3.957, 0.7], [5.935, 3.957, 2.098], [5.935, 5.935, 3.498], [3.957, 5.935, 4.896], [3.957, 3.957, 6.296], [5.935, 3.957, 7.694], [5.935, 5.935, 9.094], [3.957, 5.935, 10.492]]}, "structure_after_relaxing": {"cell_A": [[7.914, 0.0, 0.0], [0.0, 7.914, 0.0], [0.0, 0.0, 11.171]], "symbols": ["Ge", "Ge", "Ge", "Ge", "Si", "Ge", "Ge", "Ge", "Ge", "Ge", "Ge", "Ge", "Si", "Si", "Ge", "Ge", "Ge", "Ge", "Ge", "Si", "Ge", "Ge", "Ge", "Ge", "Ge", "Ge", "Si", "Ge", "Si", "Ge", "Si", "Si"], "positions_A": [[-0.004, -0.005, 0.7], [1.989, -0.004, 2.1], [2.006, 1.983, 3.525], [-0.0, 1.983, 4.945], [-0.008, -0.012, 6.29], [1.959, -0.006, 7.651], [1.974, 2.008, 9.035], [-0.0, 1.987, 10.468], [-0.008, 3.963, 0.706], [1.984, 3.962, 2.094], [1.974, 5.932, 3.51], [-0.024, 5.93, 4.917], [0.017, 3.968, 6.311], [1.984, 3.962, 7.631], [2.005, 5.904, 9.051], [-0.023, 5.928, 10.438], [3.963, -0.035, 0.668], [5.927, -0.027, 2.13], [5.909, 1.987, 3.533], [3.957, 2.009, 4.921], [3.965, 0.02, 6.262], [5.955, -0.028, 7.68], [5.94, 1.983, 9.057], [3.958, 1.982, 10.46], [3.967, 3.992, 0.674], [5.931, 3.985, 2.125], [5.938, 5.928, 3.517], [3.979, 5.905, 4.894], [3.938, 3.94, 6.284], [5.928, 3.983, 7.657], [5.91, 5.93, 9.072], [3.979, 5.932, 10.431]]}}, "second_layer": {"material": "Si", "cell": "four atoms", "unstrained_a_by_Vegards_law_A": 5.432, "mean_strain_in_plane_percent": 3.02, "strain_along_growth_axis_percent": -2.31, "mean_tensile_stress_in_plane_GPa": 5.1, "mean_bond_lengths_A": {"Si–Si": 2.382}, "band_gap_eV": {"HSE06": 0.628, "HSE06 with spin–orbit coupling": 0.627}, "HSE06_valleys_above_conduction_edge_eV": {"Δ": [0.49, 0.49, -0.0], "X": [0.63, 0.63, 0.2], "L": [1.12, 1.12, 1.12, 1.12], "Γ": [2.3]}, "r2SCAN_splitting_of_top_two_valence_bands_eV": 0.356, "structure_before_relaxing": {"cell_A": [[3.957, 0.0, 0.0], [0.0, 3.957, 0.0], [0.0, 0.0, 5.282]], "symbols": ["Si", "Si", "Si", "Si"], "positions_A": [[0.0, 0.0, 0.66], [1.978, 0.0, 1.981], [1.978, 1.978, 3.301], [0.0, 1.978, 4.622]]}, "structure_after_relaxing": {"cell_A": [[3.957, 0.0, 0.0], [0.0, 3.957, 0.0], [0.0, 0.0, 5.306]], "symbols": ["Si", "Si", "Si", "Si"], "positions_A": [[-0.0, 0.0, 0.663], [1.978, -0.0, 1.99], [1.978, 1.978, 3.316], [0.0, 1.978, 4.643]]}}, "superlattice_before_relaxing": {"cell_A": [[7.914, 0.0, 0.0], [0.0, 7.914, 0.0], [0.0, 0.0, 32.676]], "symbols": ["Ge", "Ge", "Ge", "Ge", "Si", "Ge", "Ge", "Ge", "Ge", "Ge", "Ge", "Ge", "Si", "Si", "Ge", "Ge", "Ge", "Ge", "Ge", "Si", "Ge", "Ge", "Ge", "Ge", "Ge", "Ge", "Si", "Ge", "Si", "Ge", "Si", "Si", "Ge", "Ge", "Ge", "Ge", "Ge", "Ge", "Ge", "Ge", "Ge", "Ge", "Ge", "Si", "Ge", "Ge", "Si", "Ge", "Si", "Si", "Si", "Si", "Si", "Si", "Si", "Si", "Si", "Si", "Si", "Si", "Si", "Si", "Si", "Si", "Si", "Si", "Si", "Si", "Si", "Si", "Si", "Si", "Si", "Si", "Si", "Si", "Si", "Si", "Si", "Si", "Si", "Si", "Si", "Si", "Si", "Si", "Si", "Si", "Si", "Si", "Si", "Si", "Si", "Si", "Si", "Si"], "positions_A": [[7.91, 7.909, 0.7], [1.989, 7.91, 2.1], [2.006, 1.983, 3.525], [7.913, 1.983, 4.945], [7.906, 7.902, 6.29], [1.959, 7.908, 7.651], [1.974, 2.008, 9.035], [7.914, 1.987, 10.468], [7.906, 3.963, 0.706], [1.984, 3.962, 2.094], [1.974, 5.932, 3.51], [7.89, 5.93, 4.917], [0.017, 3.968, 6.311], [1.984, 3.962, 7.631], [2.005, 5.904, 9.051], [7.891, 5.928, 10.438], [3.963, 7.879, 0.668], [5.927, 7.887, 2.13], [5.909, 1.987, 3.533], [3.957, 2.009, 4.921], [3.965, 0.02, 6.262], [5.955, 7.886, 7.68], [5.94, 1.983, 9.057], [3.958, 1.982, 10.46], [3.967, 3.992, 0.674], [5.931, 3.985, 2.125], [5.938, 5.928, 3.517], [3.979, 5.905, 4.894], [3.938, 3.94, 6.284], [5.928, 3.983, 7.657], [5.91, 5.93, 9.072], [3.979, 5.932, 10.431], [7.91, 7.909, 11.871], [1.989, 7.91, 13.271], [2.006, 1.983, 14.697], [7.913, 1.983, 16.116], [7.906, 3.963, 11.877], [1.984, 3.962, 13.265], [1.974, 5.932, 14.682], [7.89, 5.93, 16.088], [3.963, 7.879, 11.839], [5.927, 7.887, 13.302], [5.909, 1.987, 14.704], [3.957, 2.009, 16.092], [3.967, 3.992, 11.845], [5.931, 3.985, 13.297], [5.938, 5.928, 14.688], [3.979, 5.905, 16.066], [0.0, 0.0, 17.42], [1.978, 0.0, 18.747], [1.978, 1.978, 20.073], [0.0, 1.978, 21.4], [0.0, 0.0, 22.726], [1.978, 0.0, 24.053], [1.978, 1.978, 25.38], [0.0, 1.978, 26.706], [0.0, 0.0, 28.033], [1.978, 0.0, 29.359], [1.978, 1.978, 30.686], [0.0, 1.978, 32.012], [0.0, 3.957, 17.42], [1.978, 3.957, 18.747], [1.978, 5.935, 20.073], [0.0, 5.935, 21.4], [0.0, 3.957, 22.726], [1.978, 3.957, 24.053], [1.978, 5.935, 25.38], [0.0, 5.935, 26.706], [0.0, 3.957, 28.033], [1.978, 3.957, 29.359], [1.978, 5.935, 30.686], [0.0, 5.935, 32.012], [3.957, 0.0, 17.42], [5.935, 0.0, 18.747], [5.935, 1.978, 20.073], [3.957, 1.978, 21.4], [3.957, 0.0, 22.726], [5.935, 0.0, 24.053], [5.935, 1.978, 25.38], [3.957, 1.978, 26.706], [3.957, 0.0, 28.033], [5.935, 0.0, 29.359], [5.935, 1.978, 30.686], [3.957, 1.978, 32.012], [3.957, 3.957, 17.42], [5.935, 3.957, 18.747], [5.935, 5.935, 20.073], [3.957, 5.935, 21.4], [3.957, 3.957, 22.726], [5.935, 3.957, 24.053], [5.935, 5.935, 25.38], [3.957, 5.935, 26.706], [3.957, 3.957, 28.033], [5.935, 3.957, 29.359], [5.935, 5.935, 30.686], [3.957, 5.935, 32.012]]}, "superlattice_after_relaxing": {"cell_A": [[7.914, 0.0, 0.0], [0.0, 7.914, 0.0], [0.0, 0.0, 32.676]], "symbols": ["Ge", "Ge", "Ge", "Ge", "Si", "Ge", "Ge", "Ge", "Ge", "Ge", "Ge", "Ge", "Si", "Si", "Ge", "Ge", "Ge", "Ge", "Ge", "Si", "Ge", "Ge", "Ge", "Ge", "Ge", "Ge", "Si", "Ge", "Si", "Ge", "Si", "Si", "Ge", "Ge", "Ge", "Ge", "Ge", "Ge", "Ge", "Ge", "Ge", "Ge", "Ge", "Si", "Ge", "Ge", "Si", "Ge", "Si", "Si", "Si", "Si", "Si", "Si", "Si", "Si", "Si", "Si", "Si", "Si", "Si", "Si", "Si", "Si", "Si", "Si", "Si", "Si", "Si", "Si", "Si", "Si", "Si", "Si", "Si", "Si", "Si", "Si", "Si", "Si", "Si", "Si", "Si", "Si", "Si", "Si", "Si", "Si", "Si", "Si", "Si", "Si", "Si", "Si", "Si", "Si"], "positions_A": [[7.906, 7.918, 0.695], [1.983, 7.925, 2.104], [1.998, 1.986, 3.539], [7.911, 1.984, 4.957], [7.905, 7.898, 6.289], [1.958, 7.907, 7.649], [1.973, 2.011, 9.031], [7.914, 1.99, 10.469], [7.908, 3.953, 0.674], [1.975, 3.948, 2.09], [1.972, 5.931, 3.494], [7.89, 5.929, 4.91], [0.016, 3.973, 6.312], [1.984, 3.963, 7.628], [2.005, 5.902, 9.049], [7.89, 5.924, 10.437], [3.966, 7.912, 0.686], [5.931, 7.893, 2.139], [5.915, 1.992, 3.538], [3.959, 2.011, 4.921], [3.965, 0.018, 6.257], [5.955, 7.884, 7.679], [5.94, 1.984, 9.055], [3.957, 1.984, 10.456], [3.963, 3.96, 0.679], [5.939, 3.98, 2.115], [5.939, 5.925, 3.508], [3.978, 5.903, 4.883], [3.938, 3.942, 6.281], [5.926, 3.986, 7.655], [5.91, 5.929, 9.071], [3.979, 5.93, 10.425], [7.911, 7.907, 11.865], [1.991, 7.906, 13.264], [2.015, 1.977, 14.687], [7.916, 1.977, 16.086], [7.905, 3.964, 11.887], [1.993, 3.966, 13.269], [1.981, 5.937, 14.688], [7.885, 5.937, 16.081], [3.962, 7.876, 11.829], [5.925, 7.885, 13.287], [5.901, 1.974, 14.697], [3.957, 1.976, 16.099], [3.969, 3.995, 11.841], [5.924, 3.985, 13.305], [5.933, 5.939, 14.686], [3.986, 5.937, 16.084], [-0.004, -0.0, 17.455], [1.982, -0.0, 18.76], [1.978, 1.979, 20.085], [0.002, 1.978, 21.413], [0.001, -0.002, 22.733], [1.978, -0.001, 24.058], [1.978, 1.979, 25.379], [0.0, 1.979, 26.702], [0.001, 0.001, 28.025], [1.979, 0.001, 29.35], [1.979, 1.976, 30.681], [-0.008, 1.974, 31.989], [-0.004, 3.957, 17.452], [1.982, 3.957, 18.758], [1.983, 5.935, 20.084], [0.0, 5.935, 21.404], [0.001, 3.959, 22.733], [1.978, 3.958, 24.057], [1.978, 5.935, 25.381], [0.001, 5.935, 26.704], [0.001, 3.956, 28.027], [1.978, 3.956, 29.355], [1.977, 5.938, 30.675], [-0.001, 5.94, 31.994], [3.961, 0.023, 17.439], [5.933, 0.007, 18.769], [5.936, 1.979, 20.097], [3.955, 1.979, 21.413], [3.956, -0.001, 22.735], [5.936, -0.001, 24.057], [5.936, 1.979, 25.38], [3.957, 1.979, 26.702], [3.956, -0.0, 28.025], [5.935, -0.001, 29.345], [5.934, 1.977, 30.667], [3.965, 1.977, 31.993], [3.962, 3.934, 17.436], [5.933, 3.95, 18.768], [5.931, 5.935, 20.084], [3.957, 5.935, 21.412], [3.956, 3.957, 22.735], [5.936, 3.957, 24.057], [5.936, 5.935, 25.381], [3.956, 5.935, 26.704], [3.956, 3.957, 28.028], [5.936, 3.958, 29.348], [5.937, 5.937, 30.672], [3.958, 5.937, 31.987]]}, "run_times": ["r²SCAN+rVV10 relaxation of a strained layer in VASP, 2 runs (4 to 32 atoms): 34 to 1,491 s each on 16 vCPUs (AMD EPYC).", "r²SCAN and HSE06 levels of a strained layer in VASP, 2 runs (4 to 32 atoms): 13 to 3,359 s each on 16 vCPUs (AMD EPYC).", "r²SCAN levels of a strained layer, without and with spin–orbit coupling, in VASP, 2 runs (4 to 32 atoms): 20 to 682 s each on 16 vCPUs (AMD EPYC, Intel Xeon).", "r²SCAN relaxation of the superlattice in VASP (96 atoms): 752 s on 60 vCPUs (Intel Xeon)."]}